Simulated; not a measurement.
{"formula": "SrSnSiS4", "space_group": "P2_1/m", "property": "effective masses", "method": {"name": "r²SCAN without spin–orbit coupling or phonons, as the bare bands' conductivity masses, averaged over each edge's carriers at 300 K", "program": "The DFT code and BoltzTraP2 26.3.1", "known_error": "In our tests against HSE06 with spin–orbit coupling, r²SCAN's mean masses were 8% off for the electrons of 12 semiconductors and 13% off for the holes of nine, which were mostly too light."}, "notes": ["A carrier's mass is the harmonic mean over directions.", "The distance to the next band is the least at one k-point, among the states within 0.1 eV of the edge.", "Spin–orbit coupling on its heavy atoms can change the masses markedly.", "Coordinates of k are in the reciprocal axes of the conventional cell.", "The remaining notes are on the crystal's structure and ground state.", "The gap in r²SCAN is typically 20 to 30% too narrow, by our tests."], "structure": {"cell": {"a": 6.546, "b": 6.534, "c": 8.404, "beta": 107.64}, "sites": [["Sr", "2e", 0.2242, 0.25, 0.0427], ["Sn", "2e", 0.2343, 0.25, 0.5496], ["Si", "2e", 0.7807, 0.25, 0.2152], ["S", "2e", 0.5725, 0.25, 0.3601], ["S", "2e", 0.6455, 0.25, 0.9542], ["S", "4f", -0.0033, -0.0004, 0.7177]], "relaxed_in": "r²SCAN", "starting_structure": "a calculated one from the Alexandria database"}, "values": {"electron_mass_mₑ": 0.93, "electron_masses_by_direction_mₑ": {"along b": 0.46, "along [101]": 1.1, "at 16° from [10−1]": 9.3}, "electron_density_of_states_mass_mₑ": 2.0, "effective_density_of_conduction_states_at_300_K_per_cm3": 6.9e+19, "conduction_bottom_at": "Γ", "distance_to_the_next_conduction_band_eV": 0.3, "hole_mass_mₑ": 0.96, "hole_masses_by_direction_mₑ": {"along b": 0.65, "at 13° from [101]": 0.97, "at 2° from [10−1]": 1.8}, "hole_density_of_states_mass_mₑ": 1.5, "effective_density_of_valence_states_at_300_K_per_cm3": 4.5e+19, "valence_top_at": "near k = (0.02, 0.4, 0.48)", "distance_to_the_next_valence_band_eV": 0.0}, "ground_state": {"method": "r²SCAN", "program": "dft", "energy_above_hull_meV_per_atom": 44, "magnetic_order": "none"}, "run_times": {"this_property": ["r²SCAN single point with band energies, 6 runs (14 atoms, 30 k-points): from 7 s (bands at 53 k-points) to 26 s (bands at 288 k-points) on 16 vCPUs (AMD EPYC), summing to 1.7 min.", "r²SCAN single point with band energies (14 atoms, 30 k-points, bands at 2 k-points): 9 s on 4 vCPUs (AMD EPYC).", "BoltzTraP2, band interpolation and Boltzmann transport (14 atoms, 6 bands, 799 irreducible k-points): 28 s on 4 vCPUs (AMD EPYC).", "Together these used 29 vCPU-minutes."]}}